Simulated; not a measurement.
{"formula": "Ba2SiO4", "space_group": "P2_1/m", "property": "spin–orbit splittings at the band edges", "method": {"name": "r²SCAN with spin–orbit coupling", "program": "dft", "known_error": "In our tests on 11 semiconductors with no atom heavier than tellurium, r²SCAN's split-off energies were typically 5% under the measured ones (in Carrier and Wei, arXiv:cond-mat/0403409), while its gaps are usually too narrow, and its spin splittings have had only one test against measurement (Sakano et al., arXiv:1205.3005)."}, "notes": ["The bands, and so the gap, were made self-consistent with spin–orbit coupling, with no atom moved.", "The crystal has an inversion, which with time reversal keeps every level twofold, so no band's spins are split.", "Coordinates of k are in the reciprocal axes of the conventional cell.", "The remaining notes are on the crystal's structure and ground state.", "The gap in r²SCAN is typically 20 to 30% too narrow, by our tests."], "caution": "The crystal's structure or ground state is in some doubt; see the notes after the results.", "structure": {"cell": {"a": 5.804, "b": 5.738, "c": 7.736, "beta": 105.3}, "sites": [["Ba", "2e", 0.2107, 0.25, 0.0234], ["Ba", "2e", 0.2763, 0.25, 0.5464], ["Si", "2e", 0.7784, 0.25, 0.2194], ["O", "2e", 0.5723, 0.25, 0.3294], ["O", "2e", 0.6633, 0.25, 1.002], ["O", "4f", 0.0479, 0.522, 0.7272]], "relaxed_in": "r²SCAN", "starting_structure": "a calculated one from the Open Quantum Materials Database"}, "values": {"r²SCAN_gap_without_the_coupling_eV": 5.19, "r²SCAN_gap_with_the_coupling_eV": 5.19, "valence_top_at": "zone-boundary point k = (0.5, 0, −0.5)", "conduction_bottom_at": "Γ", "valence_spin_splitting_meV": 0, "valence_spin_splitting_coefficient_α_eV_Å": 0, "conduction_spin_splitting_meV": 0, "conduction_spin_splitting_coefficient_α_eV_Å": 0}, "ground_state": {"method": "r²SCAN", "program": "dft", "energy_above_hull_meV_per_atom": 74, "magnetic_order": "none"}, "notes_on_the_results": {"notes": ["Without the coupling, neither edge is a threefold level that lies clear of the other bands, so no split-off energy is given.", "The remaining notes are on the crystal's structure and ground state.", "The crystal lies 74 meV per atom above another structure of this formula, one from the Materials Project in space group Pnma."]}, "run_times": {"this_property": ["r²SCAN+SOC single point with band energies (14 atoms, 36 k-points, with a search for the band edges over many further k-points): 15 s on 16 vCPUs (AMD EPYC)."]}}